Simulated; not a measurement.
{"fragment": "SiH4", "formula": "SiH4", "face": "Ni(111)", "about": "Part of a network of reactions for the thermal atomic layer deposition of Ni on itself. The slab was cut from the crystal at rev-vdW-DF2's lattice (a = 3.497 Å), and is 6.1 Å thick, with its lowest 50% of atoms held. It's a magnet in rev-vdW-DF2, with up to 0.7 μB on an atom, and the learned potentials that proposed its structures take no spin. In rev-vdW-DF2's tests of this slab with Cl, CO and an adatom, a finer k-mesh than the energies' moved an energy of adsorption by up to 0.01 eV (0.8%), a wider cell (where the site was the same) by 0.007 eV (0.4%), and more held layers by 0.01 eV (0.6%), where the percentages are of those energies' mean size. r²SCAN+rVV10 makes the clean slab a stronger magnet than rev-vdW-DF2 does (0.81 μB an atom against 0.65), and can stand apart on it: counted from CH₄ and H₂, it puts a C atom 0.48 eV higher, against at most 0.13 on the pure metals without spin.", "method": "Plane-wave PAW DFT. rev-vdW-DF2 made the structures and vibrations, from starts that learned potentials proposed, and r²SCAN+rVV10, optB88-vdW and RPBE are single points on those structures. optB88-vdW is close kin to rev-vdW-DF2, so their agreement shows little, and RPBE has no dispersion, so it binds large fragments too weakly. A star marks what is adsorbed. Each fragment is alone in its cell on a clean face, where a film that grows is crowded and rough. Energies are electronic, with no zero-point energy unless they say so. The slab is Ni64, with its lowest 32 atoms held, in a cell of 0.85 nm² by 22.5 Å, with a dipole correction. Its k-mesh is 2×2 shifted for structures and 3×3 shifted for energies, which are extrapolated from a Gaussian smearing of 0.2 eV. Each energy had a search for lower electronic states. rev-vdW-DF2's also tested for a magnet, and the other methods have spin only where it found one. Free molecules and solids were relaxed in rev-vdW-DF2 too, in cells and meshes of their own, and each method has one cutoff for them and the slab. Atoms count as bonded within 1.22 times the sum of their covalent radii plus 0.1 Å, and hollows of different stacking aren't told apart. Wavenumbers are with the slab held still, so by the reduced mass the stretch of a bond to one of its atoms is too low, by up to about half where that atom is much the lighter.", "search": "The learned potential PET-MAD relaxed 32 starts, which were made by bringing the free molecule down onto the face, so a form that lies behind a barrier isn't among them. Another learned potential relaxed 96 more starts. DFT relaxed 4 of the proposed structures.", "known_errors": ["Against 9 binding energies of H, O and small molecules on Ru, Rh and Ir, derived from measurements, the mean absolute error was 0.33 eV (29% of the mean size) in rev-vdW-DF2, 0.49 (43%) in r²SCAN+rVV10, 0.33 (29%) in optB88-vdW and 0.29 (25%) in RPBE. In rev-vdW-DF2, all of them were too strong. RPBE's error is mostly that of NH₃ and two alkanes, which it binds too weakly or not at all. In rev-vdW-DF2, 7 differences between them of over 0.2 eV (0.61 on average) were 25% off, and 100% had the right sign. So rev-vdW-DF2 missed our pass mark (0.2 eV and 25%, with differences under 50% off and 85% right in sign). Trends between faces are barely tested. No measured case had a halogen, a precursor or a large ligand, or was on Mo or a compound.", "A random 75 early fragments were searched again, about three times as hard and from another seed. In rev-vdW-DF2 that found a state over 0.1 eV lower (3% of a mean formation energy) in 6 of them, by at most 0.8 eV. The larger ones among them had had about 50 to 65 starts on PET-MAD, where later ones have 112."], "first_starts_that_became_something_else_on_PET-MAD": {"SiH* + 3 H*": 16, "SiH2* + 2 H*": 11, "SiH3* + H*": 5}, "adsorption_energy_eV": {"reaction": "SiH4(g) → SiH4*", "rev-vdW-DF2": -1.83, "r²SCAN+rVV10": -2.15, "optB88-vdW": -1.59, "RPBE": -1.0, "range": "1.15 eV, 70% of their mean size (0.56 eV without RPBE)", "signs": "agree"}, "desorption": {"about": "Whole, by detailed balance with an ideal gas, assuming that every collision sticks with no barrier, on 15 sites a nm². It may react sooner. The adsorbate's atoms vibrate harmonically on a rigid slab, with imaginary modes and those under 50 cm⁻¹ raised to that, which understates the entropy of what is loosely bound.", "°C": [200, 300, 400], "rev-vdW-DF2_zero_point_change_on_adsorbing_eV": -0.09, "free_energy_of_adsorption_at_10_Pa_eV": {"rev-vdW-DF2": [-0.87, -0.66, -0.45], "r²SCAN+rVV10": [-1.19, -0.98, -0.77], "optB88-vdW": [-0.63, -0.42, -0.22], "RPBE": [-0.04, 0.17, 0.38]}, "log10_rate_constant_per_s": {"rev-vdW-DF2": [-5.1, -1.7, 0.7], "r²SCAN+rVV10": [-8.5, -4.5, -1.7], "optB88-vdW": [-2.6, 0.4, 2.5], "RPBE": [3.7, 5.6, 6.9], "range": [12.2, 10.1, 8.6], "range_without_RPBE": [5.9, 4.9, 4.2]}}, "in_rev-vdW-DF2": {"bonded": "Si to 3 Ni; H to 1 Ni (×3)", "bonds_to_the_slab_Å": {"Si1–Ni(s)": [2.21, 2.21, 2.21], "H2–Ni(s)": [1.54], "H3–Ni(s)": [1.54], "H4–Ni(s)": [1.54]}, "own_bonds_Å": {"Si1–H2": 1.8, "Si1–H3": 1.81, "Si1–H4": 1.8, "Si1–H5": 1.49}, "bader_charge_e": 0.19, "bader_charges_e": {"Si1": 1.79, "H2": -0.33, "H3": -0.32, "H4": -0.33, "H5": -0.61}, "work_function_eV": {"clean": 5.33, "with_it": 4.86}, "d_band_centre_of_the_bonded_atoms_when_clean_eV": -1.46, "moment_of_the_cell_μB": {"clean": 41.45, "with_it": 40.15}, "largest_move_of_a_slab_atom_Å": 0.12, "wavenumbers_cm-1": "98 109 229 232 294 314 488 496 665 789 802 1690 1695 1698 2167", "structure_Å": "Si1 0.00 0.00 1.69; H2 0.00 1.79 1.59; H3 1.57 -0.90 1.58; H4 -1.56 -0.90 1.59; H5 0.01 -0.01 3.18; Ni(s) 1.30 -0.75 0.08; Ni(s) -0.01 1.51 0.08; Ni(s) -1.31 -0.75 0.08"}, "doubts": ["Some of these results are doubtful; see the notes after them."], "notes_on_the_results": {"doubts": ["In DFT 3 of its 4 starts didn't stay whole, and the lowest of those became SiH2* + 2 H*, so this minimum may be a high and short-lived one, whose energy is no guide to how strongly the face binds it."]}, "run_times": ["a search for a fragment's poses with the learned potential PET-MAD (69 atoms): 175 s on 16 vCPUs (AMD EPYC).", "relaxations with a learned potential, and not DFT (69 atoms): 15 s on one shared H100.", "rev-vdW-DF2 relaxation of a slab, 5 runs (64 to 69 atoms): 78 to 302 s each on 16 vCPUs (AMD EPYC, Intel Xeon).", "rev-vdW-DF2 single point on a slab, with a search for lower electronic states, 3 runs (64 to 69 atoms): 145 to 292 s each on 16 vCPUs (AMD EPYC, Intel Xeon).", "r²SCAN+rVV10 single point on a slab, with a search for lower electronic states, 2 runs (64 to 69 atoms): 550 to 1,199 s each on 16 vCPUs (Intel Xeon).", "optB88-vdW single point on a slab, with a search for lower electronic states, 2 runs (64 to 69 atoms): 158 to 178 s each on 16 vCPUs (AMD EPYC).", "RPBE single point on a slab, with a search for lower electronic states, 2 runs (64 to 69 atoms): 290 to 316 s each on 16 vCPUs (Intel Xeon).", "rev-vdW-DF2 force constants of an adsorbate by finite differences in the DFT code (69 atoms): 402 s on 16 vCPUs (AMD EPYC)."]}